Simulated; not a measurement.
{"material": "Sb(0001) on NiGe(011) (MnP structure)", "family": "metal films on silicides and a germanide", "design": {"metal": "Sb(0001)", "substrate": "NiGe(011)"}, "interface": "Sb(0001) on NiGe(011) (MnP structure)", "metal_structure": "α-arsenic", "model": "A clean film on a clean face, at 0 K. It is strained to a common cell with at least six of its atoms to a layer, and never to a smaller one or a multiple of that, even where the two lattices match, so it usually meets the face at many different sites. The work of adhesion is the work to part them, or twice the metal's surface energy if that is less. The contact angle follows from it by the Young–Dupré equation.", "method": "r²SCAN+rVV10 with PAW at 450 eV, in the DFT code. The learned potential PET-MAD searched for the face's reconstruction and the film's placing, and DFT relaxed the lowest that it found, with the ceramic's lower half held and the film's outer layers rigid. There is no dipole correction. Each material's crystal and surface energy, and an insulator's band edges, were calculated once beforehand, and aren't among this design's timed runs.", "check_against_measurements": {"summary": "No measurement of wetting was found for these crystals, so the values are unchecked. On insulating oxides and halides, the same method's changes were 0.73 J/m² off, against 0.84 for predicting none.", "properties": {}}, "work_of_adhesion_J_per_m2": 0.6, "work_to_part_J_per_m2": 0.78, "work_to_part_before_sides_relax_J_per_m2": 1.07, "work_to_part_by_PET_MAD_J_per_m2": 0.48, "given_back_as_sides_relax_J_per_m2": {"film": 0.23, "ceramic": 0.06}, "contact_angle_degrees": 0, "metal_surface_energy_J_per_m2": 0.3, "ceramic_surface_energy_mean_of_both_faces_J_per_m2": 1.6, "first_layer_above_highest_ceramic_atom_angstrom": 2.01, "first_layer_to_nearest_ceramic_atom": {"Sb–Ge": {"least_angstrom": 2.67, "mean_angstrom": 2.84, "film_atoms": 9, "film_atoms_near_the_least": 8, "near_means_within_angstrom": 0.35}, "Sb–Ni": {"least_angstrom": 2.65, "mean_angstrom": 3.27, "film_atoms": 9, "film_atoms_near_the_least": 4, "near_means_within_angstrom": 0.35}}, "in_the_top_angstrom_of_a_cell_of_the_bare_face": "2 Ge and 2 Ni", "area_angstrom2": 142.6, "film_principal_strains": [0.0359, -0.0571], "angle_as_laid_between_film_shortest_in_plane_bond_and_face_shortest_repeat_degrees": 32.4, "k_mesh": [2, 2, 1], "crystals": ["NiGe is indexed in Pnma, with a = 5.301 Å, b = 3.433 Å, c = 5.782 Å, as DFT relaxed it. It started from the Crystallography Open Database's entry 9008935, which PET-MAD relaxed first.", "Sb is indexed in R-3m, with a = 4.328 Å, c = 11.344 Å, as DFT relaxed it. It started from the Crystallography Open Database's entry 9009655, which PET-MAD relaxed first."], "structure_relaxed_by_PET_MAD": {"cell_angstrom": [[10.602, 6.724, 0.0], [-10.602, 6.724, 0.0], [0.0, 0.0, 30.227]], "elements": ["Ge", "Ge", "Ge", "Ge", "Ge", "Ge", "Ge", "Ge", "Ni", "Ni", "Ni", "Ni", "Ni", "Ni", "Ni", "Ni", "Ni", "Ni", "Ni", "Ni", "Ni", "Ni", "Ni", "Ni", "Ge", "Ge", "Ge", "Ge", "Ge", "Ge", "Ge", "Ge", "Ge", "Ge", "Ge", "Ge", "Ge", "Ge", "Ge", "Ge", "Ni", "Ni", "Ni", "Ni", "Ni", "Ni", "Ni", "Ni", "Ni", "Ni", "Ni", "Ni", "Ni", "Ni", "Ni", "Ni", "Ge", "Ge", "Ge", "Ge", "Ge", "Ge", "Ge", "Ge", "Ge", "Ge", "Ge", "Ge", "Ge", "Ge", "Ge", "Ge", "Ni", "Ni", "Ni", "Ni", "Ni", "Ni", "Ni", "Ni", "Ni", "Ni", "Ni", "Ni", "Ni", "Ni", "Ni", "Ni", "Ge", "Ge", "Ge", "Ge", "Ge", "Ge", "Ge", "Ge", "Sb", "Sb", "Sb", "Sb", "Sb", "Sb", "Sb", "Sb", "Sb", "Sb", "Sb", "Sb", "Sb", "Sb", "Sb", "Sb", "Sb", "Sb", "Sb", "Sb", "Sb", "Sb", "Sb", "Sb", "Sb", "Sb", "Sb", "Sb", "Sb", "Sb", "Sb", "Sb", "Sb", "Sb", "Sb", "Sb", "Sb", "Sb", "Sb", "Sb", "Sb", "Sb", "Sb", "Sb", "Sb", "Sb", "Sb", "Sb", "Sb", "Sb", "Sb", "Sb", "Sb", "Sb"], "positions_angstrom": [[9.659, 6.198, 5.501], [4.358, 6.198, 5.501], [-6.244, 6.198, 5.501], [-0.943, 6.198, 5.501], [-1.707, 9.56, 5.5], [3.594, 2.836, 5.5], [3.594, 9.56, 5.5], [-1.707, 2.836, 5.5], [-5.33, 8.204, 6.398], [-0.029, 1.479, 6.398], [-0.029, 8.204, 6.398], [5.272, 8.204, 6.398], [-2.621, 11.566, 6.398], [2.68, 4.841, 6.398], [2.68, 11.566, 6.398], [-2.621, 4.841, 6.398], [-0.074, 10.911, 6.594], [5.226, 4.187, 6.594], [-5.375, 4.187, 6.594], [-0.074, 4.187, 6.594], [-2.576, 7.549, 6.593], [-7.877, 7.549, 6.593], [2.724, 7.549, 6.593], [8.025, 7.549, 6.593], [6.301, 6.178, 7.316], [1.0, 6.178, 7.316], [-9.602, 6.178, 7.316], [-4.301, 6.178, 7.316], [-3.65, 9.54, 7.316], [1.65, 2.815, 7.316], [1.65, 9.54, 7.316], [-3.65, 2.815, 7.316], [-1.036, 7.744, 8.42], [-6.336, 7.744, 8.42], [4.265, 7.744, 8.42], [-1.036, 1.02, 8.42], [-1.615, 11.106, 8.421], [3.685, 4.382, 8.421], [3.685, 11.106, 8.421], [-1.615, 4.382, 8.421], [-5.272, 9.715, 9.187], [0.029, 2.991, 9.187], [0.029, 9.715, 9.187], [5.33, 9.715, 9.187], [7.922, 6.353, 9.187], [2.622, 6.353, 9.187], [-7.98, 6.353, 9.187], [-2.679, 6.353, 9.187], [-0.029, 12.55, 9.493], [5.28, 5.83, 9.524], [-5.321, 5.81, 9.502], [-0.027, 5.826, 9.508], [-2.63, 9.18, 9.524], [2.664, 2.464, 9.554], [2.68, 9.19, 9.511], [-2.6, 2.466, 9.516], [-4.272, 7.764, 10.35], [1.02, 1.035, 10.393], [1.049, 7.771, 10.293], [6.384, 7.775, 10.297], [-3.697, 11.128, 10.332], [1.535, 4.396, 10.386], [1.594, 11.141, 10.286], [-3.678, 4.409, 10.31], [-1.003, 9.389, 11.349], [-6.297, 9.399, 11.407], [4.294, 9.39, 11.373], [-0.986, 2.695, 11.399], [9.002, 6.06, 11.36], [3.661, 6.031, 11.37], [-6.915, 6.044, 11.384], [-1.602, 6.036, 11.351], [5.368, 4.662, 12.153], [0.012, 4.669, 12.464], [0.077, 11.389, 12.119], [-5.223, 4.658, 12.098], [-2.701, 8.017, 12.127], [-8.002, 8.017, 12.167], [2.581, 8.031, 12.099], [7.915, 8.034, 12.189], [0.02, 7.379, 12.346], [-5.3, 7.418, 12.464], [5.328, 7.368, 12.3], [-0.034, 0.699, 12.582], [-2.605, 10.761, 12.375], [2.661, 4.039, 12.367], [2.63, 10.734, 12.318], [-2.63, 4.03, 12.393], [-4.285, 9.446, 13.274], [1.041, 2.671, 13.312], [0.924, 9.39, 13.173], [6.232, 9.398, 13.144], [7.022, 6.044, 13.195], [1.774, 6.079, 13.234], [-8.876, 6.018, 13.192], [-3.586, 6.029, 13.144], [-1.396, 18.401, 14.815], [5.494, 14.158, 15.311], [-5.037, 16.193, 15.736], [2.058, 16.246, 15.855], [2.105, 11.843, 15.762], [2.079, 20.566, 15.77], [-1.361, 13.963, 14.978], [9.232, 16.327, 15.144], [5.614, 18.38, 15.501], [-2.351, 16.226, 16.642], [4.618, 11.889, 17.128], [4.57, 20.559, 17.195], [0.784, 14.006, 17.128], [11.461, 16.229, 17.095], [0.73, 18.444, 17.14], [8.142, 18.5, 16.866], [8.098, 14.001, 16.581], [4.598, 16.22, 17.257], [10.593, 13.974, 19.436], [7.059, 16.216, 19.436], [7.059, 11.733, 19.436], [3.525, 18.457, 19.436], [3.525, 13.974, 19.436], [3.525, 9.491, 19.436], [-0.008, 16.216, 19.436], [-0.008, 11.733, 19.436], [-3.542, 13.974, 19.436], [-1.186, 18.457, 20.946], [5.881, 13.974, 20.946], [-4.72, 16.216, 20.946], [2.347, 16.216, 20.946], [2.347, 11.733, 20.946], [2.347, 20.698, 20.946], [-1.186, 13.974, 20.946], [9.415, 16.216, 20.946], [5.881, 18.457, 20.946], [-2.364, 16.216, 23.217], [4.703, 11.733, 23.217], [4.703, 20.698, 23.217], [1.169, 13.974, 23.217], [11.771, 16.216, 23.217], [1.169, 18.457, 23.217], [8.237, 18.457, 23.217], [8.237, 13.974, 23.217], [4.703, 16.216, 23.217], [10.593, 13.974, 24.727], [7.059, 16.216, 24.727], [7.059, 11.733, 24.727], [3.525, 18.457, 24.727], [3.525, 13.974, 24.727], [3.525, 9.491, 24.727], [-0.008, 16.216, 24.727], [-0.008, 11.733, 24.727], [-3.542, 13.974, 24.727]]}, "structure_relaxed_by_DFT": {"cell_angstrom": [[10.602, 6.724, 0.0], [-10.602, 6.724, 0.0], [0.0, 0.0, 30.227]], "elements": ["Ge", "Ge", "Ge", "Ge", "Ge", "Ge", "Ge", "Ge", "Ni", "Ni", "Ni", "Ni", "Ni", "Ni", "Ni", "Ni", "Ni", "Ni", "Ni", "Ni", "Ni", "Ni", "Ni", "Ni", "Ge", "Ge", "Ge", "Ge", "Ge", "Ge", "Ge", "Ge", "Ge", "Ge", "Ge", "Ge", "Ge", "Ge", "Ge", "Ge", "Ni", "Ni", "Ni", "Ni", "Ni", "Ni", "Ni", "Ni", "Ni", "Ni", "Ni", "Ni", "Ni", "Ni", "Ni", "Ni", "Ge", "Ge", "Ge", "Ge", "Ge", "Ge", "Ge", "Ge", "Ge", "Ge", "Ge", "Ge", "Ge", "Ge", "Ge", "Ge", "Ni", "Ni", "Ni", "Ni", "Ni", "Ni", "Ni", "Ni", "Ni", "Ni", "Ni", "Ni", "Ni", "Ni", "Ni", "Ni", "Ge", "Ge", "Ge", "Ge", "Ge", "Ge", "Ge", "Ge", "Sb", "Sb", "Sb", "Sb", "Sb", "Sb", "Sb", "Sb", "Sb", "Sb", "Sb", "Sb", "Sb", "Sb", "Sb", "Sb", "Sb", "Sb", "Sb", "Sb", "Sb", "Sb", "Sb", "Sb", "Sb", "Sb", "Sb", "Sb", "Sb", "Sb", "Sb", "Sb", "Sb", "Sb", "Sb", "Sb", "Sb", "Sb", "Sb", "Sb", "Sb", "Sb", "Sb", "Sb", "Sb", "Sb", "Sb", "Sb", "Sb", "Sb", "Sb", "Sb", "Sb", "Sb"], "positions_angstrom": [[9.659, 6.198, 5.501], [4.358, 6.198, 5.501], [-6.244, 6.198, 5.501], [-0.943, 6.198, 5.501], [-1.707, 9.56, 5.5], [3.594, 2.836, 5.5], [3.594, 9.56, 5.5], [-1.707, 2.836, 5.5], [-5.33, 8.204, 6.398], [-0.029, 1.479, 6.398], [-0.029, 8.204, 6.398], [5.272, 8.204, 6.398], [-2.621, 11.566, 6.398], [2.68, 4.841, 6.398], [2.68, 11.566, 6.398], [-2.621, 4.841, 6.398], [-0.074, 10.911, 6.594], [5.226, 4.187, 6.594], [-5.375, 4.187, 6.594], [-0.074, 4.187, 6.594], [-2.576, 7.549, 6.593], [-7.877, 7.549, 6.593], [2.724, 7.549, 6.593], [8.025, 7.549, 6.593], [6.301, 6.178, 7.316], [1.0, 6.178, 7.316], [-9.602, 6.178, 7.316], [-4.301, 6.178, 7.316], [-3.65, 9.54, 7.316], [1.65, 2.815, 7.316], [1.65, 9.54, 7.316], [-3.65, 2.815, 7.316], [-1.036, 7.744, 8.42], [-6.336, 7.744, 8.42], [4.265, 7.744, 8.42], [-1.036, 1.02, 8.42], [-1.615, 11.106, 8.421], [3.685, 4.382, 8.421], [3.685, 11.106, 8.421], [-1.615, 4.382, 8.421], [-5.272, 9.715, 9.187], [0.029, 2.991, 9.187], [0.029, 9.715, 9.187], [5.33, 9.715, 9.187], [7.922, 6.353, 9.187], [2.622, 6.353, 9.187], [-7.98, 6.353, 9.187], [-2.679, 6.353, 9.187], [-0.037, 12.539, 9.489], [5.288, 5.801, 9.508], [-5.323, 5.798, 9.504], [-0.021, 5.8, 9.494], [-2.628, 9.156, 9.493], [2.659, 2.436, 9.512], [2.683, 9.183, 9.508], [-2.602, 2.445, 9.502], [-4.279, 7.764, 10.314], [1.016, 1.034, 10.376], [1.051, 7.762, 10.27], [6.376, 7.764, 10.286], [-3.667, 11.111, 10.333], [1.571, 4.388, 10.355], [1.596, 11.135, 10.284], [-3.668, 4.398, 10.312], [-0.991, 9.368, 11.323], [-6.326, 9.382, 11.4], [4.308, 9.374, 11.372], [-1.001, 2.681, 11.389], [8.986, 6.028, 11.365], [3.655, 6.006, 11.371], [-6.95, 6.009, 11.386], [-1.612, 6.022, 11.334], [5.376, 4.64, 12.088], [0.013, 4.66, 12.396], [0.059, 11.348, 12.126], [-5.23, 4.648, 12.095], [-2.71, 8.013, 12.093], [-8.024, 7.988, 12.168], [2.598, 8.008, 12.064], [7.921, 8.005, 12.198], [0.013, 7.363, 12.294], [-5.323, 7.392, 12.396], [5.34, 7.342, 12.289], [-0.052, 0.667, 12.546], [-2.574, 10.717, 12.426], [2.638, 4.02, 12.374], [2.62, 10.695, 12.304], [-2.625, 4.045, 12.422], [-4.333, 9.449, 13.26], [1.002, 2.645, 13.309], [0.975, 9.321, 13.192], [6.255, 9.383, 13.127], [7.002, 5.997, 13.227], [1.751, 6.072, 13.222], [-8.91, 5.981, 13.185], [-3.6, 6.055, 13.128], [-1.347, 18.163, 14.668], [5.364, 14.224, 15.17], [-5.096, 16.179, 15.692], [2.094, 16.27, 15.806], [2.099, 11.814, 15.746], [2.01, 20.631, 15.718], [-1.401, 13.921, 14.868], [9.17, 16.433, 14.724], [5.587, 18.371, 15.481], [-2.393, 16.115, 16.578], [4.646, 11.91, 17.027], [4.519, 20.547, 17.113], [0.765, 14.023, 17.036], [11.299, 16.264, 17.014], [0.717, 18.439, 17.063], [8.171, 18.436, 16.777], [8.146, 13.934, 15.99], [4.623, 16.234, 17.241], [10.59, 13.981, 19.349], [7.056, 16.222, 19.349], [7.056, 11.739, 19.349], [3.522, 18.464, 19.349], [3.522, 13.981, 19.349], [3.522, 9.498, 19.349], [-0.012, 16.222, 19.349], [-0.012, 11.739, 19.349], [-3.546, 13.981, 19.349], [-1.19, 18.464, 20.859], [5.878, 13.981, 20.859], [-4.724, 16.222, 20.859], [2.344, 16.222, 20.859], [2.344, 11.739, 20.859], [2.344, 20.705, 20.859], [-1.19, 13.981, 20.859], [9.412, 16.222, 20.859], [5.878, 18.464, 20.859], [-2.368, 16.222, 23.13], [4.7, 11.739, 23.13], [4.7, 20.705, 23.13], [1.166, 13.981, 23.13], [11.768, 16.222, 23.13], [1.166, 18.464, 23.13], [8.234, 18.464, 23.13], [8.234, 13.981, 23.13], [4.7, 16.222, 23.13], [10.59, 13.981, 24.641], [7.056, 16.222, 24.641], [7.056, 11.739, 24.641], [3.522, 18.464, 24.641], [3.522, 13.981, 24.641], [3.522, 9.498, 24.641], [-0.012, 16.222, 24.641], [-0.012, 11.739, 24.641], [-3.546, 13.981, 24.641]]}, "work_of_adhesion_is_capped": "The calculated work to part is larger than the metal's own work of cohesion, so the work of adhesion is the latter. The work to part is the interface's, and a margin of under about 0.1 J/m² doesn't settle which would break first.", "run_times": ["search of a film's placings with PET-MAD (150 atoms): 141 s on 16 vCPUs (AMD EPYC).", "r²SCAN+rVV10 relaxation of a slab, 5 runs (54 to 150 atoms): 17 to 918 s each on 16 vCPUs (AMD EPYC, Intel Xeon)."]}